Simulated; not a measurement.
{"formula": "SrCrIrO6", "space_group": "P312", "property": "refractive index and optical absorption", "method": {"name": "r²SCAN by independent particles, moved to HSE06's gap, without excitons, local fields, phonons or spin–orbit coupling", "program": "dft", "known_error": "We have no test on magnets, and in our tests on 54 other crystals with direct gaps over 1.2 eV, it missed the refractive index measured below the gap by 3% on average."}, "notes": ["Spin–orbit coupling, which is left out, may change the gap and this spectrum.", "The onsets share the error of HSE06's gap. In our tests on 44 magnetic insulators of 3d metals, HSE06 missed the measured gap, mostly an edge of absorption, by 0.7 eV on average, and was usually too wide.", "The remaining notes are on the crystal's structure and ground state.", "The magnetic orders were compared without spin–orbit coupling, which is strong on Ir, and can change which is lowest.", "r²SCAN can choose the wrong magnetic order, or give one to a crystal that really has none."], "caution": "Some of these results are doubtful; see the notes after them.", "structure": {"cell": {"a": 5.106, "c": 5.336}, "sites": [["Sr", "1a", 0, 0, 0], ["Cr", "1d", "1/3", "2/3", 0.5], ["Ir", "1f", "2/3", "1/3", 0.5], ["O", "6l", 0.3767, -0.005, 0.6964]], "relaxed_in": "r²SCAN", "starting_structure": "a calculated one from the Alexandria database"}, "values": {"refractive_index_at_long_wavelengths": 2.81, "electronic_permittivity": 8.15, "refractive_index_at_589_nm": 3.15, "refractive_index_at_589_nm_by_polarisation": {"across c": 3.16, "along c": 2.39}, "birefringence_at_long_wavelengths": 1.202, "birefringence_at_589_nm": 1.292, "abbe_number": null, "onset_of_direct_absorption_at_1_per_μm_eV": 1.74, "onset_above_band_gap_eV": 0.04, "onset_of_direct_absorption_at_10_per_μm_eV": 1.75, "direct_absorption_at_589_nm_per_μm": 44, "efficiency_of_an_ideal_solar_cell_0.5_μm_thick_by_direct_absorption_percent": 27.6}, "ground_state": {"method": "r²SCAN", "program": "dft", "energy_above_hull_meV_per_atom": 193, "magnetic_order": "antiferromagnetic"}, "notes_on_the_results": {"notes": ["Every transition is moved up by 1.41 eV, which makes the least direct gap 1.74 eV, as in HSE06. The band gap in HSE06 is 1.71 eV, and without phonons nothing is absorbed between the two.", "The transition across r²SCAN's least direct gap is forbidden or nearly so: its Kane energy 2|p|²/m is under 0.01 eV. No transition at that point up to 3.0 eV higher has a mean Kane energy of 1 eV. But absorption is strong just above that gap, so the transition across the least direct gap doesn't describe the edge.", "The polarisations' onsets lie close together: their spread, from where one reaches 1 per μm to where all do, is 0.01 eV.", "Up to 9 eV, the mean ε₂, smoothed by 0.1 eV, has peaks of 12 at 2.0 eV, 10 at 2.4 eV, 4.7 at 4.6 eV and 6.5 at 8.4 eV.", "Light of 589 nm lies above the direct gap, so the index there is the real part of a complex one, which we haven't tested and which can change fast with the wavelength. The mean index doesn't rise from 656 nm to 486, where it is 3.57 and 1.94, so it has no Abbe number.", "The mean indices, the absorption, its onsets and the efficiency are from n and k averaged over the three principal polarisations, whose permittivities are the eigenvalues of the complex tensor. The electronic permittivity is the mean of those eigenvalues in the static limit, and so needn't be the mean index squared. At 589 nm the three polarisations have indices of 2.44, 3.26 and 3.76, and coefficients 4πk/λ of 14, 99 and 20 per μm. The calculated state has less symmetry than the space group, so the principal polarisations aren't those that the space group singles out, and this spectrum is that of one domain. A figure across c is from ε averaged over that plane. Where the polarisations differ much, a real film or powder can be far from their mean, depending on its grains' size and orientation. Strong transitions at lower photon energies push at least one polarisation's ε₁ near or below zero there. Local fields and those transitions' lifetimes would move and weaken that resonance, so the values at this wavelength are only rough.", "Sunlight (AM1.5G) offers 22.2 mA/cm² above the band gap of 1.71 eV, of which a film 500 nm thick on a mirror, with no reflection at its front, absorbs 21.2. With only the radiative loss of a perfect absorber with that gap, a film's efficiency would be 27.6%. That is as uncertain as the absorption near the edge.", "The shift exceeds the gap that it corrects, so the strength of the absorption near the edge is uncertain. Where that absorption is strong, the index is uncertain too, even at long wavelengths. In a magnet one shift for all transitions is crude, and those within an ion's own shell, which colour many such crystals, are missing. Its magnetic order, with its orbitals, has less symmetry than the given structure, and so adds to any difference between polarisations. Domains, or warmth, would average that part out. If p, d or f levels of Ir form a band edge, spin–orbit coupling mixes them, which can brighten a weak or forbidden transition, though not one that parity forbids.", "The order of its spins splits polarisations that the given structure makes alike, so the spread of the onsets is unsure, and the birefringence may owe something to that order.", "HSE06 can hold up moments and open a false gap in a compound of a 4d or 5d metal that is really a metal, as many ruthenates and molybdates are.", "The remaining notes are on the crystal's structure and ground state.", "In its magnetic order, a distortion strains the crystal by up to 1.3% and shifts atoms by up to 0.05 Å, which is averaged out in the structure that is given.", "The ground state's band edges weren't searched for again with spin–orbit coupling, so its gap with that may be too wide.", "Without a U, the gap in r²SCAN of a compound with moments on an open d shell can be several times too narrow."]}, "run_times": {"this_property": ["HSE06 single point with band energies (36 atoms, 15 k-points, bands at 6 k-points, spin-polarised): 2.3 min on 16 vCPUs (AMD EPYC).", "r²SCAN single point with independent-particle optics (36 atoms, 300 k-points, 319 bands, k·p interpolation between the k-points, spin-polarised): 9.1 min on 16 vCPUs (AMD EPYC).", "r²SCAN single point with independent-particle optics (36 atoms, 300 k-points, 1 k-point for the optics, 101 empty bands, spin-polarised): 4.8 min on 16 vCPUs (AMD EPYC).", "Together these used 4.3 vCPU-hours."]}}